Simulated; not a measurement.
{"formula": "Hf2CoRu5B2", "space_group": "P4/mbm", "property": "Mössbauer parameters", "of": {"nucleus": "99Ru"}, "method": {"name": "r²SCAN", "program": "dft", "known_error": "In our tests its isomer shifts missed 11 measured ones by 0.06 mm/s on average, of a range of 1.9."}, "notes": ["The parameters are for atoms at rest. Velocities are for the γ ray of 89.4 keV. The coupling is eQVzz, for the excited level's tabulated quadrupole moment Q of +231 mb (Stone, IAEA, INDC(NDS)-0833, 2021). A site's number counts its element's sites in the structure's order.", "The hyperfine field rests on the calculated magnetic order, leaves out its orbital and dipolar parts, which can be as large, and isn't given as a value. In our tests on two oxides, with parallel spins, it was 0.9 and 2.9 times the measured one.", "The isomer shift is against Ru metal, from the density at the nucleus by a straight line that is fitted to the measured shifts of 11 sites. Four of those are complex ions, which we calculated in salts of our own choice. We haven't compared this nucleus's calculated couplings with measured ones.", "Spin–orbit coupling is left out, which can move the gradients at and beside Hf. In our tests it moved some heavy elements' by next to nothing, and Bi's in Bi₂Se₃ by over half.", "The gradients are those of the magnetic state, whose order, uneven filling of the orbitals or slight distortion can give a site a gradient or an asymmetry that the structure's symmetry forbids.", "The remaining notes are on the crystal's structure and ground state.", "r²SCAN can give a metal moments that are too large, or that the real one lacks, and can choose the wrong order."], "structure": {"cell": {"a": 9.243, "c": 3.051}, "sites": [["Hf", "4g", 0.1756, 0.6756, 0], ["Co", "2a", 0, 0, 0], ["Ru", "2c", 0, 0.5, 0.5], ["Ru", "8j", 0.0713, 0.2133, 0.5], ["B", "4g", 0.3753, 0.8753, 0]], "relaxed_in": "r²SCAN", "starting_structure": "a calculated one from the Alexandria database"}, "values": {"sites": {"Ru1": {"isomer_shift_mm_per_s": -0.1, "quadrupole_coupling_mm_per_s": -0.5, "Vzz_1e21_V_per_m2": -6.5, "asymmetry": 0.45, "Vzz_axis": "at right angles to c", "contact_hyperfine_field_T": null}, "Ru2": {"isomer_shift_mm_per_s": -0.18, "quadrupole_coupling_mm_per_s": -0.14, "Vzz_1e21_V_per_m2": -1.77, "asymmetry": 0.29, "Vzz_axis": "at right angles to c", "contact_hyperfine_field_T": null}}, "mean_isomer_shift_mm_per_s": -0.17}, "ground_state": {"method": "r²SCAN", "program": "dft", "energy_above_hull_meV_per_atom": 0, "magnetic_order": "ferromagnetic"}, "notes_on_the_results": {"notes": ["At Ru1 the calculation gives a contact hyperfine field of −4.0 T, counted as positive along the crystal's net spin moment.", "At Ru2 the calculation gives a contact hyperfine field of −14.5 T, counted as positive along the crystal's net spin moment.", "By Löwdin's projections, Ru1's d orbitals hold 7.26 electrons, and dxy + dx²−y² − (dxz + dyz)/2 − dz² is +0.17, with z along the axis of Vzz; Ru2's d orbitals hold 7.33 electrons, and dxy + dx²−y² − (dxz + dyz)/2 − dz² is −0.08, with z along the axis of Vzz. These counts move charge from anions to cations, so they compare only between sites with like neighbours, and to about 0.03 electron. A positive imbalance makes Vzz more positive, but uneven p orbitals, which aren't counted, often outweigh it."]}, "run_times": {"this_property": ["r²SCAN single point with electric field gradients, 2 runs (20 atoms, spin-polarised): 82 s (352 k-points) and 1.8 min (700 k-points) on 16 vCPUs (Intel Xeon).", "r²SCAN single point (20 atoms, 352 k-points, spin-polarised): 1.9 min on 16 vCPUs (Intel Xeon).", "Together these used 81 vCPU-minutes."]}}